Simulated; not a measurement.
{"formula": "NiTi2O2(PO4)2", "space_group": "P2_1/c", "property": "dielectric response", "method": {"name": "r²SCAN+U (U = 2.4 eV on Ni and 1.4 eV on Ti) finite displacements for the vibrations and the Born charges, by forces and Berry phases, and HSE06 perturbation theory for the electronic permittivity, at 0 K, in its magnetic order", "program": "dft", "known_error": "In our tests of this method on magnetic insulators in which HSE06 gave a value, most of them with a U, the electronic permittivity was typically 5% from the measured one (12 crystals, whose mean errors reached 10%), and the static one typically 7% (15, many measured at room temperature, whose mean errors reached 21%)."}, "notes": ["Perturbation theory here doesn't take r²SCAN with spin, so the electronic permittivity is HSE06's, on the same structure.", "The indices and the reflectance, at normal incidence, hold well below the gap and above the vibrations, and the polarisability is by Clausius and Mossotti's relation. A single permittivity is a mean over directions, and the single index and the reflectance follow from the mean electronic permittivity. The principal indices are listed lowest first, and the birefringence is their spread.", "Tensors have x along a and y in the plane of a and b, and a Born tensor is that of the atom at its site's listed position, with a row for each direction of the field. An element's sites are numbered in the structure's order.", "The listed frequencies are harmonic, at Γ and transverse, with each degenerate set given once. Stability away from Γ wasn't calculated.", "The remaining notes are on the crystal's structure and ground state.", "A crystal with this formula and space group has been made, but this one began from another, predicted structure, and needn't have the same arrangement of atoms.", "In our tests on oxides of divalent Mn or Ni, the gap in r²SCAN with a U was mostly too narrow, by up to 1.8 eV.", "r²SCAN+U can choose the wrong magnetic order, or give one to a crystal that really has none."], "caution": "The crystal's structure or ground state is in some doubt; see the notes after the results.", "values": {"static_permittivity": 11.1, "electronic_permittivity": 3.62, "ionic_permittivity": 7.49, "refractive_index": 1.9, "principal_refractive_indices": [1.832, 1.856, 2.015], "birefringence": 0.182, "reflectance_below_the_gap": 0.097, "electronic_polarisability_Å3_per_formula_unit": 19.2, "static_permittivity_tensor": [[10.7, 0, 1.7], [0, 7.91, 0], [1.7, 0, 14.7]], "electronic_permittivity_tensor": [[3.49, 0, 0.16], [0, 3.36, 0], [0.16, 0, 4.01]], "born_charges_e": [{"site": "Ni", "mean": 2.22, "tensor": [[2.02, 0.17, -0.07], [0.27, 2.45, -0.37], [0.14, 0.25, 2.18]]}, {"site": "Ti", "mean": 5.21, "tensor": [[4.91, -0.01, 0.52], [-0.35, 4.26, -0.23], [0.31, -0.29, 6.45]]}, {"site": "P", "mean": 4.48, "tensor": [[4.95, 0.42, -0.08], [-0.16, 4.3, 0.12], [0.21, 0.11, 4.2]]}, {"site": "O1", "mean": -2.09, "tensor": [[-2.98, -0.68, 0.02], [-0.84, -2.08, -0.23], [-0.11, -0.2, -1.21]]}, {"site": "O2", "mean": -2.05, "tensor": [[-1.36, 0.11, 0.43], [-0.14, -2.58, -0.77], [0.33, -1.01, -2.22]]}, {"site": "O3", "mean": -2.38, "tensor": [[-1.2, -0.32, -0.64], [-0.29, -1.21, 0.09], [-0.46, -0.31, -4.74]]}, {"site": "O4", "mean": -2.08, "tensor": [[-1.17, -0.1, 0], [0.09, -2.56, -1.23], [0.09, -1.57, -2.51]]}, {"site": "O5", "mean": -2.19, "tensor": [[-4.15, -0.71, -0.22], [-0.73, -1.35, -0.1], [-0.43, -0.16, -1.06]]}], "infrared_active_frequencies_cm-1": [113, 154, 160, 163, 180, 193, 201, 207, 212, 232, 248, 253, 254, 279, 300, 309, 323, 327, 335, 353, 357, 360, 371, 397, 404, 414, 427, 460, 478, 559, 574, 609, 622, 627, 628, 658, 813, 980, 984, 1033, 1035, 1043, 1046, 1106, 1137], "permittivity_that_each_adds": [0.01, 0.01, 0.02, 0.0, 0.09, 0.01, 0.17, 0.0, 1.1, 0.0, 0.21, 0.04, 0.14, 0.04, 0.0, 0.27, 0.26, 0.01, 0.38, 0.81, 0.01, 0.16, 0.71, 0.74, 0.13, 0.05, 0.07, 0.09, 0.14, 0.02, 0.07, 0.02, 0.0, 0.02, 0.03, 0.82, 0.0, 0.17, 0.17, 0.01, 0.3, 0.05, 0.0, 0.1, 0.03], "other_optical_frequencies_cm-1": [94, 123, 138, 144, 156, 183, 193, 210, 220, 242, 245, 267, 271, 306, 307, 329, 344, 352, 361, 369, 391, 400, 405, 435, 456, 483, 566, 571, 617, 627, 630, 642, 670, 824, 979, 1004, 1009, 1021, 1052, 1055, 1058, 1108], "highest_polar_longitudinal_frequency_cm-1": 1220}, "structure": {"cell": {"a": 6.464, "b": 7.334, "c": 7.293, "beta": 90.91}, "sites": [["Ni", "2a", 0, 0, 0], ["Ti", "4e", 0.2612, 0.2234, 0.3421], ["P", "4e", 0.2458, 0.6258, 0.1289], ["O", "4e", 0.0616, 0.743, 0.6263], ["O", "4e", 0.2239, 0.0016, 0.7965], ["O", "4e", 0.2249, 0.1623, 0.1119], ["O", "4e", 0.2474, 0.5119, 0.9528], ["O", "4e", 0.4446, 0.7374, 0.1434]], "relaxed_in": "r²SCAN+U (U = 2.4 eV on Ni and 1.4 eV on Ti)", "starting_structure": "a calculated one from the Alexandria database"}, "ground_state": {"method": "r²SCAN+U", "program": "dft", "energy_above_hull_meV_per_atom": 0, "magnetic_order": "ferromagnetic", "kind_of_order_is_decided_in_this_method": false}, "notes_on_the_results": {"notes": ["Of the 7.49 that the ions add to the mean permittivity, 1.10 comes from the vibration at 212 cm⁻¹ (kinetic energy 64% O, 16% Ni and 13% Ti), 0.82 from that at 658 cm⁻¹ (85% O and 11% Ti) and 0.81 from that at 353 cm⁻¹ (76% O and 21% Ti). The lowest vibration that adds 0.1 or more is at 201 cm⁻¹ (55% Ni and 39% O), and adds 0.17. The polar vibrations' mean frequency, weighted by what each adds and taken over inverse squares, is 324 cm⁻¹.", "The lowest optical vibration's kinetic energy is 93% O, and the highest one's 66% O and 34% P.", "The structure's symmetry forbids piezoelectricity.", "For comparison, the crystal was relaxed again and calculated wholly in PBEsol, with a U of 6.2 eV on Ni. Its volume there is 0.1% larger. Its gap on the k-mesh is then 3.09 eV. That gives a mean electronic permittivity of 4.16 and a static one of 12.1, with the lowest vibration at 89 cm⁻¹. That relaxation, and any run in PBEsol with phonons or Berry phases, count in this record's times, but not in its values.", "The remaining notes are on the crystal's structure and ground state.", "The magnetic order is undecided, since the lowest states are too close to rank with confidence.", "The gap depends on the order: in r²SCAN+U and on the same k-points, another state, with opposed spins and no net moment, has a gap that is 0.08 eV wider."]}, "run_times": {"this_property": ["r²SCAN+U finite-difference Γ-point phonons with their ground state (30 atoms, 36 k-points, spin-polarised): 20 min on 16 vCPUs (Intel Xeon).", "r²SCAN+U single point with Berry-phase polarisation, 46 runs (30 atoms, 48 k-points, spin-polarised): 22 s to 3.0 min each on 16 vCPUs (Intel Xeon), summing to 40 min.", "HSE06 single point (30 atoms, 8 k-points, spin-polarised): 30 s on 16 vCPUs (Intel Xeon).", "HSE06 DFPT permittivity and Born charges with their ground state (30 atoms, 8 k-points, further k-points of its own for the field's response, spin-polarised): 13 min on 16 vCPUs (Intel Xeon).", "PBEsol+U single point (30 atoms, 36 k-points, spin-polarised): 41 s on 4 vCPUs (Intel Xeon).", "PBEsol+U single point (30 atoms, 108 k-points, spin-polarised): 23 s on 16 vCPUs (Intel Xeon).", "PBEsol+U relaxation (30 atoms, 36 k-points, spin-polarised, 7 steps): 25 s on 16 vCPUs (Intel Xeon).", "PBEsol+U single point with band energies, 3 runs (30 atoms, 108 k-points, spin-polarised): from 60 s (bands at 16 k-points) to 76 s (bands at 78 k-points) on 16 vCPUs (Intel Xeon), summing to 3.3 min.", "PBEsol+U DFPT Γ-point phonons, permittivity and Born charges with their ground state (30 atoms, 36 k-points, further k-points of its own for the field's response, spin-polarised): 4.9 min on 16 vCPUs (Intel Xeon).", "Together these used 22 vCPU-hours."]}}